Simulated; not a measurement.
{"formula": "ZrTi2Ge", "space_group": "Cmcm", "property": "altermagnetism and spin splitting", "method": {"name": "r²SCAN", "program": "dft", "known_error": "Its classing of a given order agreed with a second analysis for all 137 antiferromagnets in our tests, so it is as sure as the calculated order and structure."}, "notes": ["In the calculated order, spins are parallel out to 2.72 Å, and opposed in all of the Ti1–Ti1 pairs at 2.93 Å and in all of the Ti1–Ti2 pairs at 2.95 Å. An element's sites are numbered as they come in the structure. The real crystal's pattern can be another."], "caution": "The crystal's structure or ground state is in some doubt; see the notes after the results.", "structure": {"cell": {"a": 3.853, "b": 19.504, "c": 3.843}, "sites": [["Zr", "4c", 0, 0.1962, 0.25], ["Ti", "4c", 0, 0.5566, 0.25], ["Ti", "4c", 0, 0.9419, 0.25], ["Ge", "4c", 0, 0.341, 0.25]], "relaxed_in": "r²SCAN", "starting_structure": "a calculated one from the Alexandria database"}, "values": {"is_altermagnet": false, "largest_spin_moment_within_a_sphere_μB": 0.61}, "ground_state": {"method": "r²SCAN", "program": "dft", "energy_above_hull_meV_per_atom": 4, "magnetic_order": "antiferromagnetic"}, "notes_on_the_results": {"notes": ["It isn't an altermagnet, since a translation takes one spin's atoms to the other's, which makes the two spins' bands the same at every k-point. None of the orders that were searched is one.", "The remaining notes are on the crystal's structure and ground state.", "Only some starts reach its moments, and DFT often gives such a metal moments that the real one lacks, so this one's may not be real."]}}